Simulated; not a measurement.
{"formula": "Ca2Al(SO4)2ClF2·4H2O", "space_group": "I4/m", "property": "infrared spectrum", "method": {"name": "r²SCAN, from the harmonic vibrations at Γ and the Born charges", "program": "dft", "known_error": "In our tests of r²SCAN on 200 measured infrared and Raman lines of 41 crystals, half of the frequencies were within 1.6% and nine in ten within 7%, soft ones worst, but no intensity was compared with a measurement."}, "notes": ["By symmetry, the optical modes are 10Ag + 9Bg + 10Eg, seen in Raman spectra alone; 11Au + 12Eu, seen in infrared spectra alone; and 7Bu, seen in neither.", "Only a few kinds of bond are examined in naming a mode's motion, so it may also stretch others.", "The lines are at their harmonic, transverse frequencies. Stability away from Γ wasn't calculated. Intensities are areas, averaged over directions and for a mole of the formula as it's written. A relative one has the largest as 100, and is null where symmetry forbids the line. Brackets give the direction of the field that is absorbed. Only the main shares of the kinetic energy are given.", "Harmonic stretches of bonds to H lie several per cent above the real ones.", "The remaining notes are on the crystal's structure and ground state.", "The gap in r²SCAN is typically 20 to 30% too narrow, by our tests."], "values": {"infrared_active_lines": 23, "strongest_line_cm-1": 3476, "its_intensity_km_per_mol": 7840, "total_intensity_km_per_mol": 22421, "highest_polar_longitudinal_frequency_cm-1": 3551, "lines": [{"frequency_cm-1": 74, "symmetry": "Eu (⊥ c)", "relative_intensity": 1, "raman_active": false, "kinetic_energy": "Cl 42%, O 39%"}, {"frequency_cm-1": 84, "symmetry": "Eg", "relative_intensity": null, "raman_active": true, "kinetic_energy": "Ca 42%, O 41%"}, {"frequency_cm-1": 101, "symmetry": "Eu (⊥ c)", "relative_intensity": 0, "raman_active": false, "kinetic_energy": "Cl 46%, O 29%"}, {"frequency_cm-1": 111, "symmetry": "Eg", "relative_intensity": null, "raman_active": true, "kinetic_energy": "O 59%, F 28%"}, {"frequency_cm-1": 121, "symmetry": "Bg", "relative_intensity": null, "raman_active": true, "kinetic_energy": "O 68%, S 32%", "motion": "shifts SO₄ groups"}, {"frequency_cm-1": 122, "symmetry": "Ag", "relative_intensity": null, "raman_active": true, "kinetic_energy": "O 94%", "motion": "shifts H₂O groups"}, {"frequency_cm-1": 126, "symmetry": "Eu (⊥ c)", "relative_intensity": 1, "raman_active": false, "kinetic_energy": "O 57%, Ca 22%"}, {"frequency_cm-1": 137, "symmetry": "Au (∥ c)", "relative_intensity": 3, "raman_active": false, "kinetic_energy": "O 39%, Ca 24%, S 18%"}, {"frequency_cm-1": 149, "symmetry": "Eg", "relative_intensity": null, "raman_active": true, "kinetic_energy": "O 61%, F 26%"}, {"frequency_cm-1": 152, "symmetry": "Bu", "relative_intensity": null, "raman_active": false, "kinetic_energy": "O 99%", "motion": "turns SO₄ groups"}, {"frequency_cm-1": 171, "symmetry": "Ag", "relative_intensity": null, "raman_active": true, "kinetic_energy": "O 96%", "motion": "turns SO₄ groups"}, {"frequency_cm-1": 208, "symmetry": "Au (∥ c)", "relative_intensity": 2, "raman_active": false, "kinetic_energy": "O 44%, Cl 27%"}, {"frequency_cm-1": 211, "symmetry": "Eu (⊥ c)", "relative_intensity": 0, "raman_active": false, "kinetic_energy": "O 48%, F 47%"}, {"frequency_cm-1": 229, "symmetry": "Bu", "relative_intensity": null, "raman_active": false, "kinetic_energy": "O 82%, H 18%", "motion": "shifts H₂O groups"}, {"frequency_cm-1": 250, "symmetry": "Ag", "relative_intensity": null, "raman_active": true, "kinetic_energy": "Ca 93%"}, {"frequency_cm-1": 264, "symmetry": "Eg", "relative_intensity": null, "raman_active": true, "kinetic_energy": "O 40%, F 35%"}, {"frequency_cm-1": 268, "symmetry": "Eu (⊥ c)", "relative_intensity": 13, "raman_active": false, "kinetic_energy": "Ca 49%, O 40%"}, {"frequency_cm-1": 273, "symmetry": "Eg", "relative_intensity": null, "raman_active": true, "kinetic_energy": "O 44%, Ca 42%"}, {"frequency_cm-1": 290, "symmetry": "Au (∥ c)", "relative_intensity": 0, "raman_active": false, "kinetic_energy": "Cl 58%, Ca 24%"}, {"frequency_cm-1": 296, "symmetry": "Bg", "relative_intensity": null, "raman_active": true, "kinetic_energy": "O 94%", "motion": "shifts H₂O groups"}, {"frequency_cm-1": 318, "symmetry": "Eu (⊥ c)", "relative_intensity": 3, "raman_active": false, "kinetic_energy": "O 46%, F 23%, Al 22%"}, {"frequency_cm-1": 354, "symmetry": "Au (∥ c)", "relative_intensity": 7, "raman_active": false, "kinetic_energy": "Al 29%, F 26%, Ca 20%"}, {"frequency_cm-1": 389, "symmetry": "Bg", "relative_intensity": null, "raman_active": true, "kinetic_energy": "O 89%", "motion": "shifts H₂O groups"}, {"frequency_cm-1": 433, "symmetry": "Ag", "relative_intensity": null, "raman_active": true, "kinetic_energy": "O 81%", "motion": "shifts H₂O groups"}, {"frequency_cm-1": 444, "symmetry": "Au (∥ c)", "relative_intensity": 0, "raman_active": false, "kinetic_energy": "O 98%", "motion": "bends SO₄ groups"}, {"frequency_cm-1": 449, "symmetry": "Bu", "relative_intensity": null, "raman_active": false, "kinetic_energy": "O 92%", "motion": "bends SO₄ groups"}, {"frequency_cm-1": 451, "symmetry": "Bg", "relative_intensity": null, "raman_active": true, "kinetic_energy": "O 98%", "motion": "bends SO₄ groups"}, {"frequency_cm-1": 484, "symmetry": "Ag", "relative_intensity": null, "raman_active": true, "kinetic_energy": "O 95%", "motion": "bends SO₄ groups"}, {"frequency_cm-1": 520, "symmetry": "Eu (⊥ c)", "relative_intensity": 10, "raman_active": false, "kinetic_energy": "O 48%, Al 38%"}, {"frequency_cm-1": 533, "symmetry": "Au (∥ c)", "relative_intensity": 9, "raman_active": false, "kinetic_energy": "H 59%, O 28%", "motion": "turns H₂O groups"}, {"frequency_cm-1": 562, "symmetry": "Eg", "relative_intensity": null, "raman_active": true, "kinetic_energy": "H 78%, O 17%", "motion": "turns H₂O groups"}, {"frequency_cm-1": 569, "symmetry": "Ag", "relative_intensity": null, "raman_active": true, "kinetic_energy": "F 86%", "motion": "stretches Al–F"}, {"frequency_cm-1": 609, "symmetry": "Eu (⊥ c)", "relative_intensity": 4, "raman_active": false, "kinetic_energy": "O 74%, S 21%", "motion": "bends SO₄ groups"}, {"frequency_cm-1": 613, "symmetry": "Bg", "relative_intensity": null, "raman_active": true, "kinetic_energy": "O 67%, S 20%", "motion": "bends SO₄ groups"}, {"frequency_cm-1": 625, "symmetry": "Eg", "relative_intensity": null, "raman_active": true, "kinetic_energy": "O 69%, S 16%", "motion": "bends SO₄ groups"}, {"frequency_cm-1": 630, "symmetry": "Bu", "relative_intensity": null, "raman_active": false, "kinetic_energy": "H 86%", "motion": "turns H₂O groups"}, {"frequency_cm-1": 667, "symmetry": "Eu (⊥ c)", "relative_intensity": 15, "raman_active": false, "kinetic_energy": "H 79%", "motion": "turns H₂O groups"}, {"frequency_cm-1": 668, "symmetry": "Au (∥ c)", "relative_intensity": 2, "raman_active": false, "kinetic_energy": "O 39%, F 24%", "motion": "stretches Al–F"}, {"frequency_cm-1": 711, "symmetry": "Au (∥ c)", "relative_intensity": 5, "raman_active": false, "kinetic_energy": "Al 30%, F 27%, O 21%", "motion": "stretches Al–F"}, {"frequency_cm-1": 763, "symmetry": "Ag", "relative_intensity": null, "raman_active": true, "kinetic_energy": "H 92%", "motion": "turns H₂O groups"}, {"frequency_cm-1": 792, "symmetry": "Bg", "relative_intensity": null, "raman_active": true, "kinetic_energy": "H 79%, O 20%", "motion": "turns H₂O groups"}, {"frequency_cm-1": 835, "symmetry": "Eg", "relative_intensity": null, "raman_active": true, "kinetic_energy": "H 92%", "motion": "turns H₂O groups"}, {"frequency_cm-1": 877, "symmetry": "Bu", "relative_intensity": null, "raman_active": false, "kinetic_energy": "H 96%", "motion": "turns H₂O groups"}, {"frequency_cm-1": 930, "symmetry": "Au (∥ c)", "relative_intensity": 4, "raman_active": false, "kinetic_energy": "H 83%", "motion": "turns H₂O groups"}, {"frequency_cm-1": 995, "symmetry": "Bu", "relative_intensity": null, "raman_active": false, "kinetic_energy": "O 99%", "motion": "stretches S–O symmetrically"}, {"frequency_cm-1": 995, "symmetry": "Ag", "relative_intensity": null, "raman_active": true, "kinetic_energy": "O 100%", "motion": "stretches S–O symmetrically"}, {"frequency_cm-1": 1098, "symmetry": "Eu (⊥ c)", "relative_intensity": 46, "raman_active": false, "kinetic_energy": "O 55%, S 44%", "motion": "stretches S–O antisymmetrically"}, {"frequency_cm-1": 1117, "symmetry": "Eg", "relative_intensity": null, "raman_active": true, "kinetic_energy": "O 54%, S 46%", "motion": "stretches S–O antisymmetrically"}, {"frequency_cm-1": 1117, "symmetry": "Bg", "relative_intensity": null, "raman_active": true, "kinetic_energy": "O 54%, S 44%", "motion": "stretches S–O antisymmetrically"}, {"frequency_cm-1": 1134, "symmetry": "Au (∥ c)", "relative_intensity": 23, "raman_active": false, "kinetic_energy": "O 54%, S 45%", "motion": "stretches S–O antisymmetrically"}, {"frequency_cm-1": 1622, "symmetry": "Eu (⊥ c)", "relative_intensity": 7, "raman_active": false, "kinetic_energy": "H 93%", "motion": "bends H₂O groups"}, {"frequency_cm-1": 1629, "symmetry": "Bg", "relative_intensity": null, "raman_active": true, "kinetic_energy": "H 92%", "motion": "bends H₂O groups"}, {"frequency_cm-1": 1654, "symmetry": "Ag", "relative_intensity": null, "raman_active": true, "kinetic_energy": "H 93%", "motion": "bends H₂O groups"}, {"frequency_cm-1": 3436, "symmetry": "Bg", "relative_intensity": null, "raman_active": true, "kinetic_energy": "H 96%", "motion": "stretches O–H symmetrically"}, {"frequency_cm-1": 3447, "symmetry": "Eu (⊥ c)", "relative_intensity": 27, "raman_active": false, "kinetic_energy": "H 96%", "motion": "stretches O–H symmetrically"}, {"frequency_cm-1": 3476, "symmetry": "Au (∥ c)", "relative_intensity": 100, "raman_active": false, "kinetic_energy": "H 92%", "motion": "stretches O–H antisymmetrically"}, {"frequency_cm-1": 3476, "symmetry": "Eg", "relative_intensity": null, "raman_active": true, "kinetic_energy": "H 92%", "motion": "stretches O–H antisymmetrically"}, {"frequency_cm-1": 3493, "symmetry": "Ag", "relative_intensity": null, "raman_active": true, "kinetic_energy": "H 96%", "motion": "stretches O–H symmetrically"}, {"frequency_cm-1": 3499, "symmetry": "Bu", "relative_intensity": null, "raman_active": false, "kinetic_energy": "H 92%", "motion": "stretches O–H antisymmetrically"}]}, "structure": {"cell": {"a": 6.842, "c": 13.266}, "sites": [["Ca", "4e", 0, 0, 0.2997], ["Al", "2a", 0, 0, 0], ["H", "16i", 0.1062, 0.3371, 0.0601], ["S", "4d", 0, 0.5, 0.25], ["Cl", "2b", 0, 0, 0.5], ["O", "8h", 0.0502, 0.2759, 0], ["O", "16i", 0.067, 0.6631, 0.3148], ["F", "4e", 0, 0, 0.1323]], "relaxed_in": "r²SCAN", "starting_structure": "a measured one from the Crystallography Open Database"}, "ground_state": {"method": "r²SCAN", "program": "dft", "energy_above_hull_meV_per_atom": 2, "magnetic_order": "none"}, "notes_on_the_results": {"notes": ["The Born charges, as means over directions and each element's atoms, are 2.46 for Ca, 2.96 for Al, 0.63 for H, 3.59 for S, −1.11 for Cl, −1.40 for O and −1.10 for F. A line's dipole needn't follow from the mean Born charges, since their principal values run from 0.34 to 1.16 for H, from −1.72 to −0.80 for Cl, from −2.48 to −0.77 for O and from −1.65 to −0.83 for F."]}, "run_times": {"this_property": ["r²SCAN DFPT Γ-point phonons, permittivity and Born charges with their ground state (28 atoms, 32 k-points, further k-points of its own for the field's response): 37 s on 16 vCPUs (AMD EPYC)."]}}